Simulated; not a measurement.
{"formula": "Zn5SeS4", "space_group": "P3m1", "property": "Seebeck coefficient against doping and temperature", "of": {"carriers": "holes"}, "method": {"name": "Boltzmann equation at a constant relaxation time, on HSE06's bands with spin–orbit coupling, as our own script fitted them to its levels and r²SCAN's", "program": "The DFT code and BoltzTraP2 26.3.1", "known_error": "In our only tests with gaps over 1 eV in r²SCAN, on three oxides and TiCoSb, whose gaps reach 2.2 eV, it fell short of all 14 measured coefficients, typically by a third. Our checks add no k-points between the lines that a note describes, so a value can occasionally be off by several times what they show, above all where many bands cross near an edge, as in a supercell."}, "notes": ["Each mass is that of one parabolic band with as many holes and the same conductivity or Seebeck coefficient.", "While one sign of carrier conducts, the coefficient depends on how the relaxation time changes with energy, and not on its length. The second set of values has scattering in proportion to the density of states, which in doped crystals missed measurements by more, nearly always falling short, and sometimes had the wrong sign.", "Doping only moves the Fermi level in the static crystal's bands, which is crude at 10²¹ per cm³. Phonon drag and polarons are left out, and whether the crystal can be so doped or so heated isn't calculated.", "The remaining notes are on the crystal's structure and ground state.", "The gap in r²SCAN is typically 20 to 30% too narrow, by our tests."], "caution": "Some of these results are doubtful; see the notes after them.", "structure": {"cell": {"a": 3.845, "c": 31.56}, "sites": [["Zn", "1a", 0, 0, 0], ["Zn", "1a", 0, 0, 0.1965], ["Zn", "1a", 0, 0, 0.3933], ["Zn", "1a", 0, 0, 0.59], ["Zn", "1a", 0, 0, 0.7951], ["Zn", "1b", "1/3", "2/3", 0.0982], ["Zn", "1b", "1/3", "2/3", 0.2949], ["Zn", "1b", "1/3", "2/3", 0.4916], ["Zn", "1b", "1/3", "2/3", 0.688], ["Zn", "1b", "1/3", "2/3", 0.8929], ["Se", "1a", 0, 0, 0.7173], ["Se", "1a", 0, 0, 0.9222], ["S", "1a", 0, 0, 0.1224], ["S", "1a", 0, 0, 0.3191], ["S", "1a", 0, 0, 0.5158], ["S", "1b", "1/3", "2/3", 0.024], ["S", "1b", "1/3", "2/3", 0.2208], ["S", "1b", "1/3", "2/3", 0.4175], ["S", "1b", "1/3", "2/3", 0.6142], ["S", "1b", "1/3", "2/3", 0.8191]], "relaxed_in": "r²SCAN", "starting_structure": "a calculated one from the Alexandria database"}, "values": {"net_doping_per_cm3": [1e+18, 1e+19, 1e+20, 1e+21], "seebeck_coefficient_microvolt_per_K": {"300 K": [379, 186, 71, 26], "600 K": [483, 290, 137, 48], "900 K": [559, 364, 192, 69]}, "seebeck_coefficient_with_scattering_by_density_of_states_microvolt_per_K": {"300 K": [350, 151, 17, 20], "600 K": [420, 223, 63, 32], "900 K": [479, 283, 112, 39]}, "seebeck_coefficient_by_axis_microvolt_per_K": {"a": {"300 K": [379, 186, 71, 26], "600 K": [483, 290, 137, 48], "900 K": [559, 364, 192, 68]}, "c": {"300 K": [null, null, null, null], "600 K": [null, null, null, null], "900 K": [null, null, null, null]}}, "conductivity_over_relaxation_time_1e18_per_ohm_m_s": {"300 K": [0.048, 0.45, 3.0, 24], "600 K": [0.037, 0.35, 2.9, 24], "900 K": [0.031, 0.31, 2.7, 23]}, "conductivity_over_relaxation_time_by_axis_1e18_per_ohm_m_s": {"a": {"300 K": [0.072, 0.68, 4.5, 37], "600 K": [0.055, 0.53, 4.3, 36], "900 K": [0.046, 0.46, 4.1, 35]}, "c": {"300 K": [null, null, null, null], "600 K": [null, null, null, null], "900 K": [null, null, null, null]}}, "fermi_level_below_the_valence_band_top_eV": {"300 K": [-0.06, 0.01, 0.13, 0.48], "600 K": [-0.18, -0.05, 0.11, 0.48], "900 K": [-0.32, -0.14, 0.07, 0.47]}, "conductivity_mass_in_electron_masses": {"300 K": [0.58, 0.62, 0.93, 1.2], "600 K": [0.77, 0.79, 0.98, 1.2], "900 K": [0.91, 0.92, 1.0, 1.2]}, "seebeck_mass_in_electron_masses": {"300 K": [0.41, 0.4, 0.52, 0.85], "600 K": [0.46, 0.47, 0.58, 0.81], "900 K": [0.56, 0.56, 0.64, 0.79]}, "highest_power_factor_over_relaxation_time_1e10_W_per_m_K2_s": {"300 K": 2.0, "600 K": 7.1, "900 K": 13}, "doping_at_that_power_factor_per_cm3": {"300 K": 7e+20, "600 K": 5e+20, "900 K": 5e+20}, "seebeck_coefficient_at_that_power_factor_microvolt_per_K": {"300 K": 35, "600 K": 75, "900 K": 107}, "with_a_coefficient_of_at_least_100_microvolt_per_K": {"highest_power_factor_over_relaxation_time_1e10_W_per_m_K2_s": {"300 K": 1.6, "600 K": 6.5}, "doping_at_that_power_factor_per_cm3": {"300 K": 1e+19, "600 K": 3e+20}, "seebeck_coefficient_at_that_power_factor_microvolt_per_K": {"300 K": 166, "600 K": 100}}, "gap_of_these_bands_eV": 2.62}, "ground_state": {"method": "r²SCAN", "program": "dft", "energy_above_hull_meV_per_atom": 11, "magnetic_order": "none"}, "notes_on_the_results": {"notes": ["The bands are r²SCAN's, corrected by a fit to HSE06's own levels at 35 k-points. Near the edges the fit misses a point that is left out of it by about 1 meV, on average.", "The bands have a gap of 2.62 eV, against a gap of 2.06 eV in r²SCAN with spin–orbit coupling.", "The sums count the calculated bands' states within 1.2 eV of the band edges, with BoltzTraP2's limit on the Fermi function's argument (fd._FD_XMAX) set to 60. For the second set, our script finds the mean squared velocity at each energy in bins of 0.005 meV, on up to eight randomly shifted k-meshes.", "BoltzTraP2 interpolated the bands from 225 k-points that symmetry leaves distinct, and misses further points near the edges by about 1 meV. The crystal's lattice planes lie up to 31.6 Å apart, so each k-point near a band edge was put on a line of 16 across the zone, at right angles to those planes. As a check, the sums were repeated with lines of half as many, and with a Fourier series that is smoother from one line to the next, each time with other random shifts. That changes the given tables of Seebeck coefficients and conductivities by 4% or less, with a coefficient's size taken as at least 86 μV/K and at most 500. Any that it changes by over 5%, or doesn't give, is null, as is an axis's coefficient wherever its conductivity is. So is any mass or power factor that rests on one, or itself changes by over 10%, or whose best doping isn't settled. The values along an axis are null wherever it conducts under 2% as well as the best, since the fit's errors of a few meV can exceed the bands' own dispersion along it.", "The values without an axis are for grains of all orientations side by side. It can conduct under 5% as well along c as it does at best, so the coefficient there is of little use.", "The highest power factor is sought among the dopings of 10¹⁷ to 10²¹ per cm³ that give the coefficient the carriers' own sign, and leave the Fermi level within 0.5 eV of the gap. At 300 and 600 K its coefficient is under 100 μV/K in size, so the carriers' own conduction of heat would leave a poor thermoelectric.", "The remaining notes are on the crystal's structure and ground state.", "Another structure of this formula, one from the Materials Project in space group I-4m2, lies 5 meV per atom below the crystal."]}, "run_times": {"this_property": ["r²SCAN+SOC single point with band energies, 5 runs (20 atoms, 36 k-points): from 17 s (bands at 3 k-points) to 50 s (bands at 38 k-points) on 16 vCPUs (AMD EPYC), summing to 2.5 min.", "Gaussian-process model of a hybrid's correction to the bands, 3 runs: 1 s each on 4 vCPUs (AMD EPYC), summing to 3 s.", "HSE06+SOC single point with band energies, 5 runs (20 atoms, 25 k-points, bands at 6 k-points, light settings): 3.7 to 4.6 min each on 32 vCPUs (AMD EPYC), summing to 20 min.", "r²SCAN+SOC single point with band energies, 3 runs (20 atoms, 36 k-points, bands at 62 k-points): 72 s to 3.7 min each on 16 vCPUs (Intel Xeon), summing to 8.0 min.", "BoltzTraP2, band interpolation and Boltzmann transport, 3 runs (20 atoms, 38 bands): from 47 s (121 irreducible k-points) to 2.2 min (225 irreducible k-points) on 4 vCPUs (AMD EPYC), summing to 5.0 min.", "Together these used 14 vCPU-hours."]}}